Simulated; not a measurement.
{"material": "amorphous SiO₂/largely crystalline HfO₂ with an oxide layer of 75% Tl and 25% Ti", "family": "dipole layers between amorphous silica and largely crystalline hafnia", "design": {"dopant": "Tl", "codopant": "Ti", "share": 25}, "added_cations_1e14_per_cm2": {"Ti": 1.81, "Tl": 5.44}, "method": "Learned potentials made this structure. NEP89 quenched the two films, and PET-MAD relaxed them, and then, with every mass set to 25 u, melted the middle of the stack at 5000 K, held it at 3200 K for 4.5 ps, cooled it to 1400 K in 9 ps and then to 100 K, and relaxed it. r²SCAN at 500 eV (PAW, Γ point, dipole correction) then relaxed it for up to 12 steps, towards 0.12 eV/Å. Atoms tagged 0 stayed where the potentials put them, and those tagged 2 moved as one body. The undoped stacks' and crystalline oxides' values were calculated beforehand in the DFT code, with the same PAW files. A threshold shift is the vacuum step of a blank, which is the same stack with a layer of HfO₂, less this stack's.", "check_against_measurements": "This method missed its check: for six elements, differences between mean shifts were 0.32 V off, where 0.25 was allowed and predicting no change gives 0.44. That supports a large change's direction, and not its size. The other quantities are unchecked. Measured with Ti alone, in other stacks: about +0.25 V for 1 nm of its oxide (Maeng et al., Applied Physics Letters 96, 082905, 2010). No measured shift was compared for Tl.", "limits": "There is no silicon channel, gate metal or fixed charge, and the layer was put at the interface by hand. The potentials have no explicit long-range electrostatics. PET-MAD's energies favour large dipoles more than r²SCAN's do, so it probably exaggerates differences between layers. The slab's free faces can set its gap. The melt's height is fixed by an assumed volume for each oxide, which the added thickness mostly repeats.", "note": "This is one small glass. Its step scatters from glass to glass by 0.6 to 1.2 V, depending on the layer, so only the mean of many is a prediction. A state's shares are as the DFT code divides it among the atoms, and another division would give other shares.", "zero_of_the_shifts": "The blank only adds HfO₂ to HfO₂, which should shift nothing, yet its vacuum step lies 0.26 ± 0.05 V from that of the stack with no layer, for an unknown cause. So the zero of these shifts is unsure by about that much, and those from the blank were mostly more negative than the measured ones.", "threshold_shift_of_all_cells_V": {"mean": -0.962, "standard_error": 0.072, "cells": 125, "mean_from_the_stack_with_no_layer": -0.69}, "r2SCAN": {"vacuum_step_hafnia_less_silica_eV": -0.944, "slab_gap_eV": 3.245, "highest_filled_state_shares": {"O": 0.64, "Si": 0.0, "Hf": 0.03, "Tl": 0.32, "Ti": 0.0}, "lowest_empty_state_shares": {"O": 0.29, "Si": 0.01, "Hf": 0.02, "Tl": 0.65, "Ti": 0.02}, "threshold_shift_V": -0.914, "largest_force_left_eV_per_angstrom": 0.1, "dopants": {"Ti": {"effective_coordination_number": 4.27, "oxygen_bond_angstrom": 1.853, "share_of_its_oxygens_on_Si": 0.33, "share_of_its_oxygens_on_Hf": 0.67}, "Tl": {"effective_coordination_number": 2.8, "oxygen_bond_angstrom": 2.591, "share_of_its_oxygens_on_Si": 0.35, "share_of_its_oxygens_on_Hf": 0.76}}, "Si_O_Si_bridges": 43, "oxygens_on_one_Si": 10, "O_O_bonds": 0}, "structure_from_the_learned_potentials": {"cell_angstrom": [10.5, 10.5, 29.0], "elements": "O O Si O Si O O O O O Si Si O O O O O O O Si O O Si O O O O O Si O O O O Si O Si O Si O O Si O O O Si O O O Si O Si Si Si Si Si O O O O O O O O O Si Si Si Si O Si O Si Hf O O O Hf Hf O O O O O O Hf Hf O O O O O O O O O O O O O O O Hf Hf O O Hf Hf O O Hf Hf O O O Hf O O Hf Hf Hf O Hf O O O O O Hf O O Hf Hf O Hf O O O O Hf Hf O O Hf Hf Tl Tl Ti O Tl Tl Ti Tl O O O O O Tl O", "tags": "000100110111100000111011001101010000010101100100101111111100111110000000112212212121222121111221222222112111122221221122112121122211211112121112111111111111111", "positions_angstrom": [[3.497, 2.172, 6.264], [4.709, 10.22, 8.591], [0.591, 2.062, 8.626], [7.406, 2.567, 9.148], [2.102, 1.363, 6.274], [1.678, 7.81, 5.166], [0.646, 2.005, 10.221], [3.65, 3.454, 11.84], [9.574, 1.588, 8.282], [8.413, 0.667, 10.622], [7.042, 4.015, 9.684], [8.726, 5.734, 11.494], [5.89, 4.101, 10.81], [1.025, 2.388, 5.609], [9.637, 4.157, 6.357], [4.038, 8.484, 5.818], [7.383, 0.137, 8.233], [5.687, 0.768, 6.424], [5.25, 7.873, 10.519], [4.6, 4.716, 11.528], [9.748, 6.625, 10.584], [10.448, 8.305, 8.899], [4.708, 1.016, 9.6], [8.345, 4.548, 10.457], [1.365, 6.654, 7.547], [8.922, 6.267, 7.978], [7.793, 8.025, 9.573], [2.439, 7.834, 9.816], [2.509, 8.99, 5.924], [7.006, 9.275, 11.811], [2.26, 10.498, 5.399], [3.372, 1.179, 10.502], [4.19, 7.248, 8.195], [8.236, 1.189, 9.101], [9.948, 6.637, 5.632], [6.011, 10.142, 7.566], [7.526, 5.428, 5.937], [3.975, 7.176, 9.779], [5.747, 3.474, 6.339], [3.32, 9.957, 15.174], [4.978, 2.168, 6.879], [3.866, 7.555, 16.601], [0.143, 10.495, 12.102], [4.911, 2.234, 8.522], [9.001, 5.64, 6.486], [7.371, 6.651, 11.742], [5.216, 6.1, 6.299], [1.629, 1.094, 7.823], [0.332, 1.547, 11.761], [0.963, 3.523, 7.986], [4.848, 4.803, 14.456], [9.21, 7.298, 9.202], [3.88, 0.907, 14.655], [3.257, 1.899, 11.976], [6.845, 7.95, 10.911], [3.833, 5.726, 10.493], [4.793, 5.493, 12.945], [9.754, 2.527, 12.475], [6.573, 4.87, 8.392], [2.074, 9.091, 7.477], [7.212, 1.078, 13.06], [5.87, 0.904, 10.716], [1.747, 1.945, 12.489], [4.076, 0.943, 13.019], [7.132, 0.386, 11.621], [6.244, 4.941, 6.785], [4.938, 7.596, 6.827], [1.471, 7.997, 8.472], [6.199, 8.6, 7.099], [1.042, 6.544, 5.948], [1.518, 5.007, 5.664], [0.704, 3.779, 6.384], [9.655, 4.127, 19.689], [2.351, 9.433, 18.05], [6.228, 6.567, 22.018], [9.728, 4.044, 21.829], [6.264, 9.484, 19.538], [7.978, 5.451, 22.311], [7.973, 9.33, 23.764], [8.101, 5.314, 20.156], [6.228, 4.042, 21.827], [7.959, 10.472, 20.303], [2.727, 6.566, 22.02], [0.79, 2.031, 16.856], [4.477, 5.452, 22.31], [0.976, 0.204, 22.296], [7.981, 6.892, 23.831], [5.538, 0.833, 19.506], [9.727, 1.323, 22.01], [9.192, 2.05, 15.171], [9.874, 4.121, 17.69], [5.488, 9.739, 17.471], [4.45, 8.676, 19.834], [4.475, 9.331, 23.768], [4.477, 6.891, 23.834], [9.917, 0.49, 18.202], [6.224, 9.295, 21.815], [4.476, 4.078, 23.78], [9.728, 6.569, 22.009], [4.475, 1.636, 23.825], [9.728, 9.298, 21.813], [6.228, 8.041, 23.401], [1.971, 3.442, 15.99], [2.81, 4.329, 17.636], [2.727, 9.292, 21.814], [4.384, 5.742, 17.277], [9.598, 9.49, 19.59], [3.354, 1.324, 17.668], [5.418, 3.479, 17.96], [0.976, 5.452, 22.309], [9.728, 8.039, 23.396], [0.978, 4.078, 23.781], [0.977, 1.635, 23.827], [1.275, 2.805, 19.509], [2.727, 8.041, 23.401], [2.726, 1.318, 22.009], [0.834, 5.32, 20.207], [2.485, 8.336, 19.783], [9.727, 2.785, 23.408], [6.227, 2.784, 23.407], [5.274, 1.088, 15.457], [5.34, 1.515, 17.681], [7.976, 4.077, 23.783], [8.123, 2.906, 19.113], [2.725, 4.042, 21.825], [2.884, 6.517, 18.925], [0.43, 7.987, 19.411], [4.475, 0.202, 22.295], [0.972, 6.89, 23.831], [6.227, 1.319, 22.012], [6.986, 2.166, 14.723], [1.541, 1.072, 18.519], [7.977, 1.636, 23.829], [2.541, 4.477, 19.655], [1.061, 10.436, 20.177], [4.478, 4.823, 20.224], [7.97, 8.702, 18.565], [0.976, 9.33, 23.767], [9.187, 2.207, 17.298], [7.977, 0.205, 22.295], [0.556, 4.203, 14.809], [3.358, 4.838, 15.157], [6.355, 4.352, 19.523], [2.727, 2.784, 23.405], [2.039, 9.12, 12.248], [0.729, 6.769, 17.359], [3.778, 9.29, 16.861], [6.039, 5.951, 18.337], [7.924, 5.927, 16.345], [1.604, 5.737, 13.044], [9.541, 3.638, 13.916], [0.155, 0.058, 14.743], [2.811, 2.053, 14.956], [7.876, 4.013, 14.52], [5.636, 5.638, 15.607], [7.28, 1.649, 16.754], [9.494, 5.266, 12.809], [7.583, 9.242, 16.238], [5.41, 3.325, 14.245]]}, "structure_after_r2SCAN": {"cell_angstrom": [10.5, 10.5, 29.0], "elements": "O O Si O Si O O O O O Si Si O O O O O O O Si O O Si O O O O O Si O O O O Si O Si O Si O O Si O O O Si O O O Si O Si Si Si Si Si O O O O O O O O O Si Si Si Si O Si O Si Hf O O O Hf Hf O O O O O O Hf Hf O O O O O O O O O O O O O O O Hf Hf O O Hf Hf O O Hf Hf O O O Hf O O Hf Hf Hf O Hf O O O O O Hf O O Hf Hf O Hf O O O O Hf Hf O O Hf Hf Tl Tl Ti O Tl Tl Ti Tl O O O O O Tl O", "tags": "000100110111100000111011001101010000010101100100101111111100111110000000112212212121222121111221222222112111122221221122112121122211211112121112111111111111111", "positions_angstrom": [[3.497, 2.172, 6.264], [4.709, 10.22, 8.591], [0.591, 2.062, 8.626], [7.404, 2.564, 9.137], [2.102, 1.363, 6.274], [1.678, 7.81, 5.166], [0.641, 1.998, 10.214], [3.57, 3.43, 11.776], [9.574, 1.588, 8.282], [8.397, 0.656, 10.616], [7.016, 4.0, 9.683], [8.691, 5.729, 11.49], [5.84, 4.054, 10.783], [1.025, 2.388, 5.609], [9.637, 4.157, 6.357], [4.038, 8.484, 5.818], [7.383, 0.137, 8.233], [5.687, 0.768, 6.424], [5.227, 7.837, 10.518], [4.536, 4.677, 11.465], [9.722, 6.611, 10.583], [10.448, 8.305, 8.899], [4.686, 1.015, 9.589], [8.305, 4.536, 10.471], [1.365, 6.654, 7.547], [8.922, 6.267, 7.978], [7.778, 8.013, 9.564], [2.434, 7.832, 9.812], [2.509, 8.99, 5.924], [6.972, 9.265, 11.784], [2.26, 10.498, 5.399], [3.329, 1.16, 10.453], [4.19, 7.248, 8.195], [8.236, 1.189, 9.101], [9.948, 6.637, 5.632], [6.011, 10.142, 7.566], [7.526, 5.428, 5.937], [3.955, 7.157, 9.768], [5.747, 3.474, 6.339], [3.226, 9.905, 15.066], [4.978, 2.168, 6.879], [3.738, 7.49, 16.478], [0.098, 10.457, 12.065], [4.911, 2.234, 8.522], [9.001, 5.64, 6.486], [7.346, 6.649, 11.74], [5.216, 6.1, 6.299], [1.629, 1.094, 7.823], [0.292, 1.511, 11.738], [0.963, 3.523, 7.986], [4.752, 4.764, 14.367], [9.205, 7.299, 9.202], [3.805, 0.853, 14.574], [3.201, 1.872, 11.928], [6.82, 7.935, 10.894], [3.798, 5.683, 10.413], [4.719, 5.475, 12.869], [9.707, 2.506, 12.414], [6.573, 4.87, 8.392], [2.074, 9.091, 7.477], [7.178, 1.055, 13.027], [5.844, 0.907, 10.702], [1.704, 1.892, 12.467], [4.034, 0.899, 12.946], [7.102, 0.37, 11.592], [6.244, 4.941, 6.785], [4.938, 7.596, 6.827], [1.471, 7.997, 8.472], [6.199, 8.6, 7.099], [1.042, 6.544, 5.948], [1.518, 5.007, 5.664], [0.704, 3.779, 6.384], [9.522, 4.113, 19.559], [2.242, 9.387, 17.922], [6.091, 6.514, 21.882], [9.591, 3.991, 21.692], [6.138, 9.39, 19.414], [7.841, 5.399, 22.174], [7.837, 9.278, 23.627], [7.968, 5.275, 20.025], [6.091, 3.99, 21.69], [7.819, 10.412, 20.16], [2.591, 6.514, 21.883], [0.685, 1.948, 16.719], [4.34, 5.4, 22.174], [0.839, 0.151, 22.159], [7.844, 6.839, 23.694], [5.368, 0.731, 19.413], [9.59, 1.271, 21.874], [9.087, 1.989, 15.072], [9.778, 4.078, 17.557], [5.388, 9.683, 17.352], [4.317, 8.563, 19.674], [4.338, 9.279, 23.631], [4.341, 6.838, 23.697], [9.801, 0.421, 18.07], [6.088, 9.242, 21.678], [4.339, 4.025, 23.643], [9.591, 6.517, 21.872], [4.338, 1.583, 23.688], [9.591, 9.245, 21.676], [6.091, 7.989, 23.264], [1.889, 3.366, 15.907], [2.723, 4.264, 17.522], [2.591, 9.24, 21.677], [4.273, 5.689, 17.186], [9.466, 9.434, 19.463], [3.244, 1.302, 17.553], [5.321, 3.417, 17.855], [0.84, 5.399, 22.172], [9.591, 7.987, 23.259], [0.841, 4.025, 23.644], [0.84, 1.583, 23.69], [1.171, 2.733, 19.364], [2.591, 7.988, 23.264], [2.59, 1.266, 21.872], [0.702, 5.266, 20.077], [2.349, 8.288, 19.663], [9.591, 2.733, 23.272], [6.09, 2.732, 23.27], [5.19, 1.035, 15.384], [5.229, 1.45, 17.601], [7.839, 4.025, 23.646], [8.038, 2.85, 18.991], [2.589, 3.99, 21.688], [2.717, 6.46, 18.784], [0.3, 7.925, 19.248], [4.339, 0.15, 22.158], [0.836, 6.838, 23.694], [6.09, 1.266, 21.876], [6.892, 2.134, 14.672], [1.422, 0.998, 18.379], [7.84, 1.583, 23.692], [2.405, 4.43, 19.526], [0.935, 10.366, 20.042], [4.342, 4.793, 20.076], [7.848, 8.616, 18.448], [0.839, 9.278, 23.63], [9.085, 2.161, 17.208], [7.84, 0.153, 22.158], [0.484, 4.139, 14.732], [3.247, 4.777, 15.028], [6.222, 4.33, 19.41], [2.59, 2.732, 23.268], [2.048, 9.113, 12.272], [0.646, 6.811, 17.172], [3.682, 9.218, 16.752], [5.924, 5.92, 18.232], [7.853, 5.911, 16.208], [1.528, 5.739, 13.067], [9.459, 3.592, 13.87], [-0.024, -0.049, 14.689], [2.749, 2.006, 14.868], [7.792, 3.979, 14.497], [5.525, 5.599, 15.522], [7.18, 1.605, 16.681], [9.433, 5.259, 12.814], [7.5, 9.201, 16.134], [5.331, 3.292, 14.153]]}, "run_times": ["melt and quench of 2 cells with the learned potential PET-MAD, 64 runs (159 atoms): 1,997 to 5,311 s each on 4 vCPUs (AMD EPYC, Intel Xeon).", "r²SCAN relaxation, 125 runs (159 atoms): 112 to 1,273 s each on 16 vCPUs (AMD EPYC, Intel Xeon).", "HSE06 single point, 4 runs (159 atoms): 459 to 720 s each on 16 vCPUs (AMD EPYC)."]}